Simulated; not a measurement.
{"formula": "TlBiMnF6", "space_group": "P-31c", "property": "band gap", "method": {"name": "HSE06, without phonons or spin–orbit coupling, but for the values that name the coupling", "program": "dft", "known_error": "In our tests on 44 magnetic insulators of 3d metals, HSE06 missed the measured gap, mostly an edge of absorption, by 0.7 eV on average, and was usually too wide."}, "notes": ["The least direct gap is taken within one spin.", "HSE06's band edges were sought on its k-mesh, at points where the ground state's bands lie at or near their edges, and where its own levels pointed to a narrower gap. So a place that symmetry doesn't fix is usually taken from those bands, and is only rough.", "Excitations within a partly filled d shell can absorb light far below this gap.", "That is with the moments along c, and is only an estimate, since a magnet's band edges may be other states in the two methods.", "Coordinates of k are in the reciprocal axes of the conventional cell.", "The remaining notes are on the crystal's structure and ground state.", "r²SCAN+U can choose the wrong magnetic order, or give one to a crystal that really has none."], "caution": "The crystal's structure or ground state is in some doubt; see the notes after the results.", "structure": {"cell": {"a": 6.008, "c": 11.139}, "sites": [["Tl", "2b", 0, 0, 0], ["Bi", "2c", "1/3", "2/3", 0.25], ["Mn", "2d", "2/3", "1/3", 0.25], ["F", "12i", 0.0179, 0.3878, 0.6473]], "relaxed_in": "r²SCAN+U (U = 1.7 eV on Mn)", "starting_structure": "a calculated one from the Alexandria database"}, "values": {"band_gap_eV": 4.72, "gap_type": "between opposite spins", "valence_top_at": "near k = (0.66, −0.33, 0.45)", "conduction_bottom_at": "M", "least_direct_gap_eV": 4.79, "least_direct_gap_at": "near k = (0.62, −0.29, 0.42)", "band_gap_with_spin_orbit_eV": 3.96, "sizes_of_the_largest_moments_within_atomic_spheres_μB": {"Mn": 4.29}}, "ground_state": {"method": "r²SCAN+U", "program": "dft", "energy_above_hull_meV_per_atom": 94, "band_gap_eV": 3.78, "band_gap_with_spin_orbit_eV": 3.01, "magnetic_order": "ferromagnetic", "kind_of_order_is_decided_in_this_method": false}, "notes_on_the_results": {"notes": ["The valence top is in the majority spin, and the conduction bottom in the other.", "The gap with spin–orbit coupling is HSE06's, less the 0.76 eV that the coupling takes from the gap in r²SCAN+U on this structure.", "The remaining notes are on the crystal's structure and ground state.", "The magnetic order is undecided, since the lowest states are too close to rank with confidence.", "The gap depends on the order: in r²SCAN+U and on the same k-points, another state, with opposed spins and no net moment, has a gap that is 0.15 eV wider."]}, "run_times": {"this_property": ["HSE06 single point with band energies (18 atoms, 18 k-points, bands at 5 k-points, spin-polarised): 1.9 min on 16 vCPUs (Intel Xeon)."]}}